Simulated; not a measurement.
{"formula": "Ba4ZnAl3", "space_group": "Pmm2", "property": "electric field gradients and quadrupole couplings", "method": {"name": "r²SCAN", "program": "dft", "known_error": "In our tests on 74 crystals, none a known magnet or with a U, 83 quadrupole couplings lay typically 10% from the measured ones, but small ones can be far off, and in four salts with nearly degenerate d orbitals Fe's Mössbauer splittings were mostly 1.6 to 3 times too large."}, "notes": ["The gradients are for atoms at rest. Vzz is the tensor's principal value of largest size. A coupling is the size of eQVzz/h, for the isotope's tabulated quadrupole moment Q (Stone, IAEA, INDC(NDS)-0833, 2021). A site's number counts its element's sites in the structure's order.", "The gradients are those of the magnetic state, whose order, uneven filling of the orbitals or slight distortion can give a site a gradient or an asymmetry that the structure's symmetry forbids. Where it makes a site's atoms differ, the largest is given. An NQR line leaves out the hyperfine field of that order, which would split it."], "caution": "Some of these results are doubtful; see the notes after them.", "structure": {"cell": {"a": 4.713, "b": 5.463, "c": 11.468}, "sites": [["Ba", "1a", 0, 0, 0], ["Ba", "1b", 0, 0.5, 0.4882], ["Ba", "1c", 0.5, 0, 0.6989], ["Ba", "1d", 0.5, 0.5, 0.1984], ["Zn", "1a", 0, 0, 0.3055], ["Al", "1b", 0, 0.5, 0.7982], ["Al", "1c", 0.5, 0, 0.3842], ["Al", "1d", 0.5, 0.5, 0.8956]], "relaxed_in": "r²SCAN", "starting_structure": "a calculated one from the Alexandria database"}, "values": {"sites": {"Ba1": {"Vzz_1e21_V_per_m2": 4.39, "asymmetry": 0.53, "isotope": "137Ba", "quadrupole_coupling_size_MHz": 25.0, "highest_NQR_line_MHz": 13.1}, "Ba2": {"Vzz_1e21_V_per_m2": -5.74, "asymmetry": 0.54, "isotope": "137Ba", "quadrupole_coupling_size_MHz": 32.8, "highest_NQR_line_MHz": 17.1}, "Ba3": {"Vzz_1e21_V_per_m2": -3.4, "asymmetry": 0.67, "isotope": "137Ba", "quadrupole_coupling_size_MHz": 19.4, "highest_NQR_line_MHz": 10.4}, "Ba4": {"Vzz_1e21_V_per_m2": 6.8, "asymmetry": 0.98, "isotope": "137Ba", "quadrupole_coupling_size_MHz": 38.8, "highest_NQR_line_MHz": 22.3}, "Zn": {"Vzz_1e21_V_per_m2": -7.93, "asymmetry": 0.37, "isotope": "67Zn", "quadrupole_coupling_size_MHz": 23.4, "highest_NQR_line_MHz": 6.84}, "Al1": {"Vzz_1e21_V_per_m2": -1.84, "asymmetry": 0.96, "Vzz_axis": "along a", "isotope": "27Al", "quadrupole_coupling_size_MHz": 6.54, "highest_NQR_line_MHz": 1.74}, "Al2": {"Vzz_1e21_V_per_m2": 1.86, "asymmetry": 0.96, "Vzz_axis": "along c", "isotope": "27Al", "quadrupole_coupling_size_MHz": 6.59, "highest_NQR_line_MHz": 1.75}, "Al3": {"Vzz_1e21_V_per_m2": -1.73, "asymmetry": 0.89, "Vzz_axis": "along a", "isotope": "27Al", "quadrupole_coupling_size_MHz": 6.13, "highest_NQR_line_MHz": 1.65}}}, "ground_state": {"method": "r²SCAN", "program": "dft", "energy_above_hull_meV_per_atom": 53, "magnetic_order": "ferromagnetic"}, "notes_on_the_results": {"notes": ["By Löwdin's projections, Al1's p orbital along the axis of Vzz holds 0.79 electrons, and the two across it 0.77 each on average; Al2's p orbital along the axis of Vzz holds 0.87 electrons, and the two across it 0.96 each on average; Al3's p orbital along the axis of Vzz holds 0.79 electrons, and the two across it 0.78 each on average. These counts move charge from anions to cations, so they compare only between sites with like neighbours, and to about 0.03 electron. In our tests an imbalance of under 0.2 electron followed the gradient poorly.", "At Ba1, Ba2, Ba3, Ba4 and Zn, a coarser mesh of k-points may change the gradient by up to a quarter, or by 0.04 × 10²¹ V/m² where it is small.", "Where the asymmetry is near 1, Vzz's sign and axis say little.", "The remaining notes are on the crystal's structure and ground state.", "DFT often gives a metal weak moments that the real one lacks, so this one's may not be real."]}, "run_times": {"this_property": ["r²SCAN single point with electric field gradients, 2 runs (8 atoms, spin-polarised): 82 s (648 k-points) and 2.4 min (1,320 k-points) on 16 vCPUs (Intel Xeon).", "r²SCAN single point (8 atoms, 336 k-points, spin-polarised): 63 s on 16 vCPUs (Intel Xeon).", "Together these used 78 vCPU-minutes."]}}